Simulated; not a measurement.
{"formula": "Rb3Bi2USe6", "space_group": "C2/m", "property": "magnetic ordering temperature, exchange couplings and magnons", "method": {"name": "r²SCAN linear response, with a classical Monte Carlo", "program": "The DFT code and UppASD 6.0.2", "known_error": "Our tests had too few crystals with such spins to give its error."}, "notes": ["These values belong to the calculated collinear order, which may well not be the real one, and another order would have others.", "The spins are turned slightly, with all the electrons free to relax, and the energy is mapped on E = −Σ J e·e over pairs of unit vectors, so a positive J favours parallel spins.", "The response is on a k-mesh of 60 points, with 252 empty bands and a smearing of 0.05 eV.", "The Curie–Weiss temperature is much rougher than an ordering temperature, and can have the wrong sign where couplings compete.", "With the same couplings, quantum spins S would have mean-field and Curie–Weiss temperatures (S + 1)/S times as large as these classical ones.", "The remaining notes are on the crystal's structure and ground state.", "A partly filled 5f shell has several states in r²SCAN, and a calculation can end in one that is up to 0.1 eV per atom above the lowest, with another gap and another ranking of the magnetic orders.", "The ground state's moments on uranium are the spins alone, without the orbital moments that spin–orbit coupling brings. The real moments on uranium, and their order, may be quite different, or they may vanish.", "r²SCAN puts the filled 5f levels of uranium too high and the empty ones too low, so the real gap may be much wider than r²SCAN's.", "With spin–orbit coupling a gap in r²SCAN+rVV10 is usually too narrow, so it needn't be nearer the real one than the gap without.", "r²SCAN+rVV10 can choose the wrong magnetic order, or give one to a crystal that really has none."], "caution": "Some of these results are doubtful; see the notes after them.", "structure": {"cell": {"a": 7.485, "b": 12.962, "c": 8.281, "beta": 107.52}, "sites": [["Rb", "2a", 0, 0, 0], ["Rb", "4g", 0, 0.332, 0], ["Bi", "4h", 0, 0.1665, 0.5], ["U", "2d", 0, 0.5, 0.5], ["Se", "4i", 0.2352, 0, 0.7043], ["Se", "8j", 0.2343, 0.3335, 0.7038]], "relaxed_in": "r²SCAN+rVV10", "starting_structure": "a calculated one from the Alexandria database"}, "values": {"neel_temperature_K": null}, "ground_state": {"method": "r²SCAN+rVV10", "program": "dft", "energy_above_hull_meV_per_atom": 9, "magnetic_order": "antiferromagnetic"}, "notes_on_the_results": {"notes": ["Because of the f moments of U, none of the figures below is given as a value.", "In this calculation it is an insulator, with a gap of 0.40 eV. That is judged on a k-mesh, between whose points so narrow a gap may close. Its spins are U 3.00 μB, with what they induce around them. Spin–orbit coupling is left out, and the functional describes the f moments of U badly, so what follows may be far from the truth.", "The chief couplings in meV, each with the first atom's number of such neighbours and how their spins lie: U–U −0.28 (6 at 7.48 Å, 67% opposed).", "All of one atom's couplings add up to: U +0.60 meV. In such a sum each counts as positive where it favours this order. The model fades them out between 7 and 14 Å, and each sum is of the faded ones, though the chief couplings are given whole. Pairs that the crystal's symmetry relates have different couplings in this order, which no Heisenberg model on a rigid lattice would give. The couplings are therefore averaged, and then add up to: U +0.57 meV. In the model, parallel spins lie 1.1 meV per spin above this order, with the structure held.", "Cooled in UppASD, the model ends in a spiral or canted state, 0.12 meV per spin below this order. That gain is 30.1% of the cooled state's energy. In that state the U–U pairs at 7.48 Å that are parallel in this order have a mean cosine of −0.50, and the U–U pairs at 7.48 Å that are opposed in this order have a mean cosine of −0.50. That is for the averaged couplings. With those that were calculated, a small turn lowers this order's energy markedly, so a canted state or another order may lie lower.", "In a classical Monte Carlo (UppASD) the cooled state orders at 1.0 K, against 3.2 K in mean field. That state isn't the collinear order that was calculated. Couplings from small turns may not hold so far from the calculated order, so they suggest only that turning some spins would lower it. In one direction its order has next to no stiffness, since its layers or chains are hardly coupled or since couplings cancel, and a lone layer or chain of such spins never quite orders. So the Monte Carlo's figure is only an estimate: the temperature at which the order spreads across the finite sample that was simulated, or across one of its layers. Whether and where the real crystal orders would depend on its anisotropy and on quantum fluctuations, which are left out. The Curie–Weiss temperature is −6.6 K for these classical spins.", "In our tests this response put near neighbours' couplings up to about 4 meV too far in favour of the order that it started from. With couplings as weak as these, that can decide whether the order is stable, and raise its temperature and its magnons' energies and speeds."]}, "run_times": {"this_property": ["r²SCAN single point (24 atoms, 24 k-points, spin-polarised, light settings): 52 s on 16 vCPUs (Intel Xeon).", "r²SCAN single point with exchange couplings (24 atoms, 60 k-points, spin-polarised): 23 min on 32 vCPUs (Intel Xeon).", "UppASD, classical Heisenberg Monte Carlo temperature scan with the model's ground state (2 spins and 30 couplings per cell, supercells of some thousands of spins): 45 s on 16 vCPUs (AMD EPYC).", "Together these used 13 vCPU-hours."]}}